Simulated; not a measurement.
{"formula": "Pt2AlSi", "space_group": "P4mm", "property": "electric field gradients and quadrupole couplings", "method": {"name": "r²SCAN", "program": "dft", "known_error": "These runs use's own PAW data, which differ from the ground state's."}, "notes": ["The gradients are for atoms at rest. Vzz is the tensor's principal value of largest size. A coupling is the size of eQVzz/h, for the isotope's tabulated quadrupole moment Q (Stone, IAEA, INDC(NDS)-0833, 2021). A site's number counts its element's sites in the structure's order.", "Spin–orbit coupling is left out, which can move the gradients at and beside Pt. In our tests it moved some heavy elements' by next to nothing, and Bi's in Bi₂Se₃ by over half."], "caution": "Some of these results are doubtful; see the notes after them.", "values": {"sites": {"Pt1": {"Vzz_1e21_V_per_m2": -18.3, "asymmetry": 0.0, "Vzz_axis": "along c (towards a neighbouring Al)"}, "Pt2": {"Vzz_1e21_V_per_m2": -9.66, "asymmetry": 0.0, "Vzz_axis": "along c (towards a neighbouring Si)"}, "Al": {"Vzz_1e21_V_per_m2": -2.5, "asymmetry": 0.0, "isotope": "27Al", "quadrupole_coupling_size_MHz": 8.87, "highest_NQR_line_MHz": 2.66}, "Si": {"Vzz_1e21_V_per_m2": -2.76, "asymmetry": 0.0}}}, "structure": {"cell": {"a": 3.392, "c": 5.124}, "sites": [["Pt", "1a", 0, 0, 0], ["Pt", "1b", 0.5, 0.5, 0.3535], ["Al", "1a", 0, 0, 0.5211], ["Si", "1b", 0.5, 0.5, 0.8428]], "relaxed_in": "r²SCAN", "starting_structure": "a calculated one from the Alexandria database"}, "ground_state": {"method": "r²SCAN", "program": "dft", "energy_above_hull_meV_per_atom": 102, "magnetic_order": "none"}, "notes_on_the_results": {"notes": ["By Löwdin's projections in the DFT code, Pt1's d orbitals hold 9.01 electrons, and dxy + dx²−y² − (dxz + dyz)/2 − dz² is −0.01, with z along the axis of Vzz; Pt2's d orbitals hold 9.07 electrons, and dxy + dx²−y² − (dxz + dyz)/2 − dz² is +0.12, with z along the axis of Vzz. These counts move charge from anions to cations, so they compare only between sites with like neighbours, and to about 0.03 electron. A positive imbalance makes Vzz more positive, but uneven p orbitals, which aren't counted, often outweigh it.", "The gradient at Pt1 and Pt2 is what is left of large parts that cancel.", "At Al and Si, a coarser mesh of k-points may change the gradient by up to a quarter, or by 0.04 × 10²¹ V/m² where it is small.", "We haven't compared a gradient at Pt1 and Pt2 with measurement, so the known error doesn't cover it."]}, "run_times": {"this_property": ["r²SCAN single point with electric field gradients (4 atoms, 16,928 k-points): 73 s on 4 vCPUs (Intel Xeon).", "r²SCAN single point with electric field gradients on a coarser k-mesh as a check (4 atoms, 6,358 k-points): 15 s on 4 vCPUs (Intel Xeon).", "r²SCAN single point (4 atoms, 3,528 k-points): 17 s on 4 vCPUs (AMD EPYC).", "Together these used 7.0 vCPU-minutes."]}}